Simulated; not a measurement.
{"formula": "TlHg2InCl4", "space_group": "P1", "property": "relaxed structure and formation energy", "method": {"name": "r²SCAN+rVV10", "program": "our DFT code"}, "notes": ["DFT took every step of the relaxation. No distortion of lower symmetry was looked for, except any that an order of spins or orbitals brings, so the crystal may be unstable against one.", "The values with spin–orbit coupling rest on a further run, with no atom moved. All the others leave it out. In our tests on six compounds, our DFT code and VASP differed by 0.01 eV per atom on average in the coupling's effect on the formation energy.", "The hull is built from a list of measured and predicted phases of these elements, in the same method. Most of those were relaxed by a learned potential and then loosely by DFT, which in a few left the potential's cell as it was.", "Without spin–orbit coupling, which lowers free atoms of Tl, Pb, Bi and Po, the cohesive energy is too high.", "A label such as Hg1 counts that element's sites, in the structure's order.", "Our list of phases has no other structure of this formula, so none was compared.", "Without spin–orbit coupling, the gap in r²SCAN+rVV10 of a halide of Tl or Pb is typically about 10% too narrow."], "caution": "Some of these results are doubtful; see the notes after them.", "values": {"formation_energy_eV_per_atom": -0.943, "energy_above_hull_meV_per_atom": 110, "cohesive_energy_eV_per_atom": 2.41, "band_gap_eV": 1.46, "gap_is_direct": false, "least_direct_gap_eV": 1.76, "density_g_per_cm3": 6.1, "volume_Å3_per_atom": 29.34, "magnetic_order": "none", "formation_energy_with_spin_orbit_eV_per_atom": -0.905, "band_gap_with_spin_orbit_eV": 1.4, "least_direct_gap_with_spin_orbit_eV": 1.74, "dimensions_of_bonding": 3, "is_polar": true, "nearest_neighbours_Å": {"In–Cl": 2.36, "Hg–Hg": 3.15, "Tl–Cl": 3.19}, "neighbours": {"Tl": "6 Cl at 3.19 to 3.69 Å and 2 Hg at 3.23 Å [1 more Cl at 3.83 Å]", "Hg1 and Hg2": "2 Hg at 3.15 to 3.17 Å and 1 Tl at 3.23 Å", "In": "4 Cl at 2.36 to 2.40 Å [InCl₄ tetrahedron, angles 103 to 120°]", "Cl1 and Cl3": "1 In at 2.36 to 2.37 Å and 1 Tl at 3.30 to 3.44 Å (In–Cl–Tl 99 to 152°)", "Cl2 and Cl4": "1 In at 2.39 to 2.40 Å and 2 Tl at 3.19 to 3.69 Å"}, "shortest_distances_of_other_pairs_Å": {"Hg–In": 3.88}, "lowest_mixture_of_other_formulas": [{"formula": "Tl3InCl6", "space_group": "P4_2/m", "share_of_atoms": 0.417, "formation_energy_eV_per_atom": -1.358, "structure_is_by_analogy": true}, {"formula": "InCl3", "space_group": "C2/m", "share_of_atoms": 0.333, "formation_energy_eV_per_atom": -1.461, "structure_is_by_analogy": true}, {"formula": "Hg", "share_of_atoms": 0.25}], "energy_above_that_mixture_meV_per_atom": 110}, "structure": {"cell": {"a": 5.826, "b": 6.582, "c": 6.97, "alpha": 80.75, "beta": 62.85, "gamma": 86.77}, "sites": [["Tl", "1a", 0, 0, 0], ["Hg", "1a", 0.2279, 0.6839, 0.6491], ["Hg", "1a", 0.7921, 0.8408, 0.5157], ["In", "1a", 0.3658, 0.4283, 0.1439], ["Cl", "1a", 0.3332, 0.207, 0.4576], ["Cl", "1a", 0.4765, 0.7843, 0.0914], ["Cl", "1a", 0.6349, 0.2895, 0.8216], ["Cl", "1a", 0.9334, 0.4401, 0.1862]], "relaxed_in": "r²SCAN+rVV10", "before_relaxation": {"source": "a calculated one from the Alexandria database", "space_group": "P1", "cell": {"a": 6.559, "b": 7.155, "c": 7.34, "alpha": 71.87, "beta": 64.7, "gamma": 85.52}, "sites": [["Tl", "1a", 0, 0, 0], ["Hg", "1a", 0.097, 0.7453, 0.6531], ["Hg", "1a", 0.6667, 0.7644, 0.5045], ["In", "1a", 0.3585, 0.4087, 0.1931], ["Cl", "1a", 0.3679, 0.2726, 0.5302], ["Cl", "1a", 0.4259, 0.7611, 0.0792], ["Cl", "1a", 0.6334, 0.2867, 0.9213], ["Cl", "1a", 0.9968, 0.3349, 0.2159]]}}, "notes_on_the_results": {"notes": ["The crystal's relaxation moved far from the starting structure.", "Through its 6 Cl, Tl shares an edge with 1 In, and corners with 4 Tl (Tl–Cl–Tl 127 to 141°) and 4 In. Through its 4 Cl, In shares an edge with 1 Tl, and corners with 4 Tl. That count leaves out Hg.", "The formation energy is relative to hcp Tl, solid Hg, fcc In and Cl₂ molecules.", "No moments survive from a start with parallel spins.", "The band gap is indirect, from the zone-boundary point k = (0, 0, 0.5) to the zone-boundary point k = (0, 0.5, 0). The least direct gap lies at the zone-boundary point k = (0, 0, 0.5). Here k is in the reciprocal axes of the conventional cell."], "on_the_method": {"known_error": "On compounds with a large volume per atom in our tests, it missed measured formation enthalpies by 0.06 eV per atom and volumes by 1.7% on average. Its competing phases and elements may have used any of our builds. Put on one zero, their energies agreed within 0.13 meV per atom in nine of ten, but about one magnetic run in fifty ended in another state."}}, "run_times": {"relaxation_and_ground_state": ["The learned potential PET-MAD, first guess at the structure, which DFT may not use (8 atoms): 16 s on 4 vCPUs (AMD EPYC).", "Our DFT code, r²SCAN+rVV10 single point, 3 runs (8 atoms, 36 k-points): from 7 s to 20 s (spin-polarised) on 4 vCPUs (Intel Xeon), summing to 44 s.", "Our DFT code, r²SCAN+rVV10 relaxation, 8 runs (8 atoms): from 6 s (36 k-points, 2 steps) to 60 s (180 k-points, 6 steps) on 16 vCPUs, summing to 2.9 min.", "Our DFT code, r²SCAN+rVV10 single point with band energies, 2 runs (8 atoms, 48 k-points): 10 s (bands at 60 k-points) and 12 s (bands at 156 k-points) on 16 vCPUs (Intel Xeon).", "Our DFT code, r²SCAN+rVV10+SOC single point with band energies (8 atoms, 36 k-points, bands at 14 k-points): 10 s on 16 vCPUs (Intel Xeon).", "Together these used 59 vCPU-minutes."]}}